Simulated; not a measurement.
{"formula": "NbMn2", "space_group": "P6_3/mmc", "property": "relaxed structure and ground state", "method": {"name": "rVV10", "program": "VASP 6.6.1", "in_general": "The crystal is relaxed with density functional theory in VASP, a plane-wave PAW code, using rVV10, a nonlocal van der Waals functional, with spin. DFT starts from a learned potential's guess (PET-MAD or PET-OMat) where that lies near the starting structure, and from the starting structure too where the guess goes far. A few collinear magnetic orders are tried wherever a moment survives, and the relaxation keeps the starting symmetry unless such an order lowers it. All this is at 0 K, for perfectly ordered crystals, without zero-point energy, spin–orbit coupling or a Hubbard U. VASP gives the energies, forces and stresses, and our own optimiser moves the atoms and the cell, with the stress corrected for the finite cutoff.", "caveats": ["This functional's exchange is a GGA's, which makes a magnetic insulator's gap far too narrow, or closes it. In our test rev-vdW-DF2 gave NiCl₂ 1.0 eV, where HSE06 gave 4.2."]}, "notes": ["This functional's exchange is a GGA's, which makes a magnetic insulator's gap far too narrow, or closes it. In our test rev-vdW-DF2 gave NiCl₂ 1.0 eV, where HSE06 gave 4.2."], "values": {"volume_Å3_per_atom": 13.42, "density_g_per_cm3": 8.36, "formation_energy_eV_per_atom": -0.196, "band_gap_eV": 0.0, "magnetic_order": "antiferromagnetic", "net_spin_moment_μB_per_formula_unit": 0.0, "largest_atomic_spin_moment_μB": 0.82}, "structure": {"cell": {"a": 4.836, "c": 7.951}, "sites": [["Nb", "4f", "1/3", "2/3", 0.0633], ["Mn", "2a", 0, 0, 0], ["Mn", "6h", 0.8288, 0.6576, 0.25]], "relaxed_in": "rVV10", "starting_structure": "a calculated one from the Materials Project", "before_relaxation": {"space_group": "P6_3/mmc", "cell": {"a": 5.088, "c": 7.937}, "sites": [["Nb", "4f", "1/3", "2/3", 0.0601], ["Mn", "2a", 0, 0, 0], ["Mn", "6h", 0.8302, 0.6604, 0.25]]}}, "notes_on_the_results": {"notes": ["Relaxed NbMn₂: space group P6_3/mmc, 12 atoms in the primitive cell, 13.42 Å³ per atom, 8.36 g/cm³", "Neighbours: Nb has 12 Mn at 2.84 Å and 4 Nb at 2.97 Å. Mn1 has 6 Mn at 2.45 Å and 6 Nb at 2.84 Å [icosahedron]. Mn2 has 6 Mn (2 at 2.35, 2 at 2.45 and 2 at 2.48 Å) and 6 Nb at 2.84 Å [icosahedron].", "Formation energy: −0.196 eV per atom, from bcc Nb (space group Im-3m) and antiferromagnetic γ-Mn (space group I4/mmm, not its usual form).", "Magnetism: antiferromagnetic, with no net moment. Spins are opposed in 2/3 of the Mn2–Mn2 pairs at 2.35 Å and in none of the Mn1–Mn2 pairs at 2.45 Å. The moments within atomic spheres, whose radii are about 0.4 of each atom's shortest bond and so grow with it, are Mn1 ±0.82; Mn2 ±0.63 and ±0.41 μB. DFT often gives a metal weak moments that the real one lacks, so these may not be real.", "This is the lowest state found from 34 collinear starts. On the structure relaxed from parallel spins, rougher runs with fewer k-points give the states these energies in meV per Mn, by the share of pairs that are opposed: this order (2/3 of Mn2–Mn2 at 2.35 Å, none of Mn1–Mn1 at 3.96 Å, 2/3 of Mn2–Mn2 at 4.19 Å and none at 4.21 Å), −3.5; parallel (0.1 μB on Mn), 0; parallel (0.3 μB on only 5/8 of the Mn), 0.0. With each relaxed and with the full k-points, this state lies 5.1 meV per Mn below parallel spins. The list leaves out further states, from +0.1 up.", "This order strains the crystal by up to 0.3% and shifts atoms by up to 0.01 Å, which is averaged out in the structure above.", "Band gap (rVV10): none, so it is a metal. The density of states at the Fermi level, averaged over about 0.1 eV, is 1.33 per eV per atom."]}, "run_times": {"this_calculation": ["VASP, rVV10 single point, 34 runs (12 atoms): from 2.4 min (48 k-points, spin-polarised, light settings) to 28 min (196 k-points, spin-polarised, light settings) on 16 vCPUs, summing to 5.6 h.", "VASP, rVV10 single point, 9 runs (24 atoms, spin-polarised): from 13 min to 2.8 h (both of those: 96 k-points, light settings) on 32 vCPUs, summing to 6.3 h.", "The learned potential PET-OMat, finite-difference Hessian to precondition DFT's relaxation, 9 runs: from 8 s to 13 s (both of those: 12 atoms) on 4 vCPUs, summing to 93 s.", "VASP, rVV10 relaxation, 6 runs (12 atoms, 144 k-points, spin-polarised): from 18 min (5 steps) to 55 min (10 steps) on 16 vCPUs, summing to 3.6 h.", "VASP, rVV10 relaxation, 3 runs (24 atoms, spin-polarised): from 98 min (60 k-points, 9 steps) to 6.4 h (160 k-points, 6 steps) on 32 vCPUs (Intel Xeon), summing to 13 h.", "VASP, rVV10 single point with band energies (24 atoms, 160 k-points, bands at 87 k-points, spin-polarised): 73 min on 32 vCPUs (AMD EPYC).", "Together these used 793 vCPU-hours."]}}